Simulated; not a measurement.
{"formula": "Gd3NbO7", "space_group": "P-1", "property": "refractive index and optical absorption", "method": {"name": "r²SCAN by independent particles, moved to HSE06's gap, without excitons, local fields, phonons or spin–orbit coupling", "program": "dft", "known_error": "We have no test on magnets, and in our tests on 54 other crystals with direct gaps over 1.2 eV, it missed the refractive index measured below the gap by 3% on average."}, "notes": ["In a magnet one shift for all transitions is crude, and those within an ion's own shell, which colour many such crystals, are missing. r²SCAN misplaces the f levels of Gd, so the transitions from or to them are unreliable.", "The onsets share the error of HSE06's gap. In our tests on 35 oxides of early transition metals to which it gave over 4 eV, HSE06's gap was always wider than the measured one, mostly an edge of absorption, by 1.0 eV on average.", "The remaining notes are on the crystal's structure and ground state.", "In a wide-gap oxide of Ti, V, Nb, Ta, Mo or W, the gap in r²SCAN is typically 0 to 15% below the measured edge of absorption, by our tests.", "r²SCAN can choose the wrong magnetic order, or give one to a crystal that really has none."], "caution": "The crystal's structure or ground state is in some doubt; see the notes after the results.", "values": {"refractive_index_at_long_wavelengths": 2.09, "electronic_permittivity": 4.37, "refractive_index_at_589_nm": 2.14, "refractive_index_at_589_nm_by_polarisation": {"at 32° from c": 2.12, "at 44° from a": 2.13, "at 30° from b": 2.17}, "birefringence_at_long_wavelengths": 0.05, "birefringence_at_589_nm": 0.055, "abbe_number": 32, "onset_of_direct_absorption_at_1_per_μm_eV": 4.73, "onset_above_band_gap_eV": 0.42, "onset_of_direct_absorption_at_10_per_μm_eV": 5.08, "direct_absorption_at_589_nm_per_μm": 0, "efficiency_of_an_ideal_solar_cell_0.5_μm_thick_by_direct_absorption_percent": 0.0}, "structure": {"cell": {"a": 6.41, "b": 6.522, "c": 7.625, "alpha": 73.17, "beta": 89.82, "gamma": 82.61}, "sites": [["Gd", "2i", 0.2613, 0.4645, 0.383], ["Gd", "2i", 0.2609, 0.4597, 0.8898], ["Gd", "2i", 0.4537, 0.9931, 0.7502], ["Nb", "1a", 0, 0, 0], ["Nb", "1b", 0, 0, 0.5], ["O", "2i", 0.0767, 0.6727, 0.1015], ["O", "2i", 0.0788, 0.6796, 0.5567], ["O", "2i", 0.0811, 0.9644, 0.7598], ["O", "2i", 0.2879, 0.0689, 0.0158], ["O", "2i", 0.2889, 0.0699, 0.4504], ["O", "2i", 0.4421, 0.3496, 0.6645], ["O", "2i", 0.4575, 0.3623, 0.1587]], "relaxed_in": "r²SCAN", "starting_structure": "a calculated one from the Alexandria database"}, "ground_state": {"method": "r²SCAN", "program": "dft", "energy_above_hull_meV_per_atom": 0, "magnetic_order": "ferrimagnetic", "kind_of_order_is_decided_in_this_method": false}, "notes_on_the_results": {"notes": ["Every transition is moved up by 1.16 eV, which makes the least direct gap 4.33 eV, as in HSE06. The band gap in HSE06 is 4.31 eV, and without a phonon or the flip of a spin nothing is absorbed between the two.", "The transition across r²SCAN's least direct gap, at Γ, is forbidden or nearly so: its Kane energy 2|p|²/m is under 0.01 eV. The first transition at that point whose mean Kane energy is 1 eV or more lies 0.96 eV higher.", "Direct absorption that is under 1 per μm, but can still matter in a thick piece, begins at the least direct gap of 4.33 eV.", "Some polarisation reaches 1 per μm at 4.59 eV, and at 4.86 eV all of them do, a spread of 0.26 eV. The first polarisation lies at 6° from c and the last at 23° from a, 89° apart.", "Up to 11 eV, the mean ε₂, smoothed, has a peak of 4.4 at 6.0 eV.", "The remaining notes are on the crystal's structure and ground state.", "The magnetic order is undecided, since the lowest states are too close to rank with confidence. Its opposed Gd moments are equal, as in an antiferromagnet, and it counts as ferrimagnetic only because no symmetry relates their sites.", "The gap depends on the order: in r²SCAN and on the same k-points, another state, with a net moment of 7.0 μB per formula unit, has a gap that is 0.06 eV narrower."]}, "run_times": {"this_property": ["HSE06 single point with band energies (22 atoms, 18 k-points, bands at 8 k-points, spin-polarised): 1.8 min on 16 vCPUs (AMD EPYC).", "r²SCAN single point with independent-particle optics, 2 runs (22 atoms, 144 k-points, spin-polarised): 2.9 min (1 k-point for the optics, 117 empty bands) and 24 min (148 empty bands) on 16 vCPUs (AMD EPYC).", "Together these used 7.7 vCPU-hours."]}}